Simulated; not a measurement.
{"formula": "CaSc5Pd6", "space_group": "Cmmm", "property": "Bader charges", "method": {"name": "r²SCAN, with Bader's analysis of the density", "program": "our DFT code", "known_error": "In our tests on over 100 crystals, our DFT code's and VASP's mean charges of an element differed by 0.01 e in the median, and by about 0.3 e at most, in perchlorates, where our DFT code's match a calculation with all the electrons."}, "notes": ["A Bader charge is not an oxidation state: in a salt it's usually smaller, and in an alloy it also counts how the atoms share the space.", "Our own script averages the atoms' charges, and gives any maximum of the density on a bond between two like atoms of a non-metal or metalloid to those atoms.", "Electrons between the atoms, as in an electride, count as an atom's unless the density has a maximum there."], "values": {"mean_charges_e": {"Ca": 1.31, "Sc": 1.59, "Pd": -1.54}, "mean_basin_volumes_Å3": {"Ca": 12.6, "Sc": 11.1, "Pd": 25.4}}, "structure": {"cell": {"a": 4.684, "b": 14.151, "c": 6.659}, "sites": [["Ca", "2a", 0, 0, 0], ["Sc", "2d", 0, 0, 0.5], ["Sc", "4i", 0, 0.333, 0], ["Sc", "4j", 0, 0.334, 0.5], ["Pd", "4l", 0, 0.5, 0.2709], ["Pd", "8n", 0, 0.1752, 0.2563]], "relaxed_in": "r²SCAN", "starting_structure": "a calculated one from the Alexandria database"}, "ground_state": {"method": "r²SCAN", "program": "our DFT code", "energy_above_hull_meV_per_atom": 21, "magnetic_order": "none"}, "run_times": {"this_property": ["Our DFT code, r²SCAN single point with Bader charges (12 atoms, 432 k-points): 17 s on 16 vCPUs (AMD EPYC)."]}}